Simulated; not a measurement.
{"formula": "KNaMg2Si4O10F2", "space_group": "C2/m", "property": "Seebeck coefficient against doping and temperature", "of": {"carriers": "holes"}, "method": {"name": "Boltzmann equation at a constant relaxation time, on HSE06's bands with spin–orbit coupling, as our own script fitted them to its levels and r²SCAN's", "program": "The DFT code and BoltzTraP2 26.3.1", "known_error": "In our only tests with gaps over 1 eV in r²SCAN, on three oxides and TiCoSb, whose gaps reach 2.2 eV, it fell short of all 14 measured coefficients, typically by a third. Our checks add no k-points between the lines that a note describes, so a value can occasionally be off by several times what they show, above all where many bands cross near an edge, as in a supercell."}, "notes": ["Each mass is that of one parabolic band with as many holes and the same conductivity or Seebeck coefficient.", "While one sign of carrier conducts, the coefficient depends on how the relaxation time changes with energy, and not on its length. The second set of values has scattering in proportion to the density of states, which in doped crystals missed measurements by more, nearly always falling short, and sometimes had the wrong sign.", "Doping only moves the Fermi level in the static crystal's bands, which is crude at 10²¹ per cm³. Phonon drag and polarons are left out, and whether the crystal can be so doped or so heated isn't calculated.", "The remaining notes are on the crystal's structure and ground state.", "The gap in r²SCAN is typically 20 to 30% too narrow, by our tests."], "caution": "Some of these results are doubtful; see the notes after them.", "values": {"net_doping_per_cm3": [1e+18, 1e+19, 1e+20, 1e+21], "seebeck_coefficient_microvolt_per_K": {"300 K": [741, 542, 344, 149], "600 K": [798, 600, 401, 204], "900 K": [853, 655, 457, 263]}, "seebeck_coefficient_with_scattering_by_density_of_states_microvolt_per_K": {"300 K": [715, 517, 321, 140], "600 K": [783, 585, 387, 190], "900 K": [828, 630, 432, 236]}, "seebeck_coefficient_by_axis_microvolt_per_K": {"best conducting": {"300 K": [742, 543, 345, 149], "600 K": [787, 589, 390, 190], "900 K": [826, 628, 430, 232]}, "second": {"300 K": [717, 519, 322, 150], "600 K": [922, 724, 528, 348], "900 K": [995, 796, 598, 402]}, "third": {"300 K": [744, 546, 348, 151], "600 K": [836, 638, 440, 250], "900 K": [922, 724, 526, 334]}}, "conductivity_over_relaxation_time_1e18_per_ohm_m_s": {"300 K": [0.0027, 0.027, 0.26, 2.3], "600 K": [0.0017, 0.017, 0.17, 1.6], "900 K": [0.0014, 0.014, 0.13, 1.3]}, "conductivity_over_relaxation_time_by_axis_1e18_per_ohm_m_s": {"best conducting": {"300 K": [0.0074, 0.073, 0.72, 6.2], "600 K": [0.0046, 0.046, 0.46, 4.1], "900 K": [0.0033, 0.033, 0.33, 3.0]}, "second": {"300 K": [0.00036, 0.0036, 0.034, 0.29], "600 K": [0.00033, 0.0033, 0.033, 0.34], "900 K": [0.0005, 0.005, 0.051, 0.53]}, "third": {"300 K": [0.00035, 0.0035, 0.034, 0.25], "600 K": [0.00026, 0.0026, 0.025, 0.24], "900 K": [0.00026, 0.0026, 0.026, 0.26]}}, "fermi_level_below_the_valence_band_top_eV": {"300 K": [-0.17, -0.11, -0.05, 0.02], "600 K": [-0.4, -0.28, -0.16, -0.03], "900 K": [-0.63, -0.45, -0.27, -0.09]}, "conductivity_mass_in_electron_masses": {"300 K": [10, 10, 11, 12], "600 K": [16, 16, 16, 18], "900 K": [21, 21, 21, 22]}, "seebeck_mass_in_electron_masses": {"300 K": [6.8, 6.8, 6.7, 6.0], "600 K": [5.3, 5.3, 5.3, 5.0], "900 K": [5.4, 5.4, 5.4, 5.4]}, "highest_power_factor_over_relaxation_time_1e10_W_per_m_K2_s": {"300 K": 5.3, "600 K": 6.5, "900 K": 8.8}, "doping_at_that_power_factor_per_cm3": {"300 K": 6e+20, "600 K": 1e+21, "900 K": 1e+21}, "seebeck_coefficient_at_that_power_factor_microvolt_per_K": {"300 K": 188, "600 K": 204, "900 K": 263}, "gap_of_these_bands_eV": 7.26}, "structure": {"cell": {"a": 5.291, "b": 9.079, "c": 10.238, "beta": 101.25}, "sites": [["K", "2a", 0, 0, 0], ["Na", "2d", 0, 0.5, 0.5], ["Mg", "4h", 0, 0.1659, 0.5], ["Si", "8j", 0.0816, 0.33, 0.2259], ["O", "4i", 0.447, 0, 0.8307], ["O", "8j", 0.1407, 0.3187, 0.3833], ["O", "8j", 0.1909, 0.2473, 0.8403], ["F", "4i", 0.0945, 0, 0.3913]], "relaxed_in": "r²SCAN", "starting_structure": "a calculated one from the Materials Project"}, "ground_state": {"method": "r²SCAN", "program": "dft", "energy_above_hull_meV_per_atom": 0, "magnetic_order": "none"}, "notes_on_the_results": {"notes": ["The holes are so heavy that they may hop rather than move in bands, which the calculation assumes.", "The bands are r²SCAN's, corrected by a fit to HSE06's own levels at 41 k-points. Near the edges the fit misses a point that is left out of it by about 2 meV, on average.", "The bands have a gap of 7.26 eV, against a gap of 6.14 eV in r²SCAN with spin–orbit coupling.", "Within 0.3 eV of their top, the valence bands have maxima at Γ (one valley), at a point near k = (0.5, 0, −0.28) (2 valleys, 0.17 eV lower), at the zone-boundary point k = (0, 0, 0.5) (one valley, 0.18 eV lower), at the zone-boundary point k = (0, 1, 0.5) (one valley, 0.25 eV lower) and further off at other points. Here k is in the reciprocal axes of the conventional cell. Valleys with a barrier of under 15 meV between them count as one. Where two bands cross, the interpolation can make the crossing look like a valley.", "The sums count the calculated bands' states within 1.2 eV of the band edges, with BoltzTraP2's limit on the Fermi function's argument (fd._FD_XMAX) set to 60. For the second set, our script finds the mean squared velocity at each energy in bins of 0.005 meV, on up to eight randomly shifted k-meshes.", "BoltzTraP2 interpolated the bands from 390 k-points that symmetry leaves distinct, and misses further points near the edges by about 1 meV. The crystal's lattice planes lie up to 10.0 Å apart, so each k-point near a band edge was put on a line of 12 across the zone, at right angles to those planes. As a check, the sums were repeated with lines of half as many, and with a Fourier series that is smoother from one line to the next, each time with other random shifts. That changes the given tables of Seebeck coefficients and conductivities by 3% or less, with a coefficient's size taken as at least 86 μV/K and at most 500.", "The values without an axis are for grains of all orientations side by side. In so low a symmetry the axes are the conductivity's principal ones, which are found anew at each doping and temperature. It can conduct under 5% as well along the second and along the third as it does at best, so the coefficient there is of little use.", "The highest power factor is sought among the dopings of 10¹⁷ to 10²¹ per cm³ that give the coefficient the carriers' own sign, and leave the Fermi level within 0.5 eV of the gap. At 600 and 900 K it is still rising at one of those limits."]}, "run_times": {"this_property": ["r²SCAN+SOC single point with band energies, 4 runs (20 atoms, 45 k-points): from 14 s (bands at 11 k-points) to 39 s (bands at 76 k-points) on 16 vCPUs (AMD EPYC), summing to 1.8 min.", "Gaussian-process model of a hybrid's correction to the bands, 3 runs: 2 s each on 4 vCPUs (AMD EPYC), summing to 6 s.", "HSE06+SOC single point with band energies, 2 runs (20 atoms, 24 k-points, light settings): 2.0 min (bands at 12 k-points) and 2.3 min (bands at 18 k-points) on 16 vCPUs (AMD EPYC).", "r²SCAN+SOC single point with band energies, 3 runs (20 atoms, 45 k-points): from 67 s (bands at 84 k-points) to 2.7 min (bands at 85 k-points) on 16 vCPUs (Intel Xeon), summing to 5.8 min.", "BoltzTraP2, band interpolation and Boltzmann transport, 3 runs (20 atoms, 12 bands): from 32 s to 35 s (both of those: 390 irreducible k-points) on 4 vCPUs (AMD EPYC), summing to 1.7 min.", "BoltzTraP2, band interpolation and search for valleys (20 atoms, 12 bands, 143 irreducible k-points): 3 s on 4 vCPUs (AMD EPYC).", "Together these used 3.3 vCPU-hours."]}}